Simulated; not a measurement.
{"formula": "C28H40B2N8Ni", "space_group": "P-1", "property": "effective masses", "method": {"name": "r²SCAN+rVV10 without spin–orbit coupling or phonons, as the bare bands' conductivity masses, averaged over each edge's carriers at 300 K", "program": "The DFT code and BoltzTraP2 26.3.1"}, "notes": ["A carrier's mass is the harmonic mean over directions.", "The distance to the next band is the least at one k-point, among the states within 0.1 eV of the edge.", "A density-of-states mass gives the effective density of states at 300 K, and can lie under the conductivity mass where a band isn't parabolic.", "Values are capped at 50 mₑ. A heavier mass is only rough, and the interpolation's noise can make it far too light.", "Coordinates of k are in the reciprocal axes of the conventional cell.", "The remaining notes are on the crystal's structure and ground state.", "In a crystal of molecules, the gap in r²SCAN+rVV10 was typically 35 to 45% narrower than by G₀W₀ in our tests."], "caution": "Some of these results are doubtful; see the notes after them.", "structure": {"cell": {"a": 7.434, "b": 9.182, "c": 10.502, "alpha": 90.08, "beta": 80.67, "gamma": 66.17}, "sites": [["N", "2i", 0.1558, 0.8791, 0.8478], ["N", "2i", 0.1655, 0.1091, 0.998], ["N", "2i", 0.2347, 0.9436, 0.7505], ["N", "2i", 0.2468, 0.1518, 0.8873], ["H", "2i", 0.0276, 0.4063, 0.2684], ["H", "2i", 0.0764, 0.8502, 0.5445], ["H", "2i", 0.0692, 0.5758, 0.1052], ["H", "2i", 0.0894, 0.5022, 0.3859], ["H", "2i", 0.1071, 0.6622, 0.4903], ["H", "2i", 0.1288, 0.9335, 0.3338], ["H", "2i", 0.1458, 0.8035, 0.1342], ["H", "2i", 0.1975, 0.6449, 0.89], ["H", "2i", 0.2032, 0.1127, 0.1919], ["H", "2i", 0.2366, 0.2031, 0.4289], ["H", "2i", 0.251, 0.0236, 0.4917], ["H", "2i", 0.2647, 0.4124, 0.561], ["H", "2i", 0.2768, 0.5205, 0.182], ["H", "2i", 0.2931, 0.3905, 0.7224], ["H", "2i", 0.3084, 0.7371, 0.3283], ["H", "2i", 0.4293, 0.1287, 0.6118], ["H", "2i", 0.4506, 0.8508, 0.5809], ["H", "2i", 0.4634, 0.2455, 0.8396], ["H", "2i", 0.469, 0.5629, 0.6615], ["H", "2i", 0.4701, 0.2405, 0.0995], ["Ni", "1a", 0, 0, 0], ["B", "2i", 0.1717, 0.1299, 0.7599], ["C", "2i", 0.0117, 0.524, 0.3035], ["C", "2i", 0.0424, 0.7874, 0.4695], ["C", "2i", 0.0685, 0.7701, 0.2206], ["C", "2i", 0.1151, 0.5923, 0.1966], ["C", "2i", 0.1467, 0.809, 0.3369], ["C", "2i", 0.1854, 0.1527, 0.5148], ["C", "2i", 0.2114, 0.3705, 0.6514], ["C", "2i", 0.2399, 0.7198, 0.8235], ["C", "2i", 0.2458, 0.1397, 0.0947], ["C", "2i", 0.2649, 0.1903, 0.6323], ["C", "2i", 0.3702, 0.8251, 0.6663], ["C", "2i", 0.3778, 0.68, 0.7085], ["C", "2i", 0.3783, 0.2079, 0.915], ["C", "2i", 0.3814, 0.2036, 0.0465]], "relaxed_in": "r²SCAN+rVV10", "starting_structure": "a measured one from the Crystallography Open Database"}, "values": {"electron_mass_mₑ": "over 50", "electron_masses_by_direction_mₑ": {"at 4° from a": "over 50", "at 17° from [1−1−1]": "over 50", "at 12° from [01−1]": "over 50"}, "electron_density_of_states_mass_mₑ": 18, "effective_density_of_conduction_states_at_300_K_per_cm3": 1.9e+21, "conduction_bottom_at": "Γ", "distance_to_the_next_conduction_band_eV": 1.3, "hole_mass_mₑ": "over 50", "hole_masses_by_direction_mₑ": {"at 2° from c": "over 50", "at 15° from a": "over 50", "at 11° from the normal to the ac plane": "over 50"}, "hole_density_of_states_mass_mₑ": 20, "effective_density_of_valence_states_at_300_K_per_cm3": 2.2e+21, "valence_top_at": "zone-boundary point k = (0, 0.5, −0.5)", "distance_to_the_next_valence_band_eV": 0.3}, "ground_state": {"method": "r²SCAN+rVV10", "program": "dft", "energy_above_hull_meV_per_atom": 179, "magnetic_order": "none"}, "notes_on_the_results": {"notes": ["The conduction band comes within 0.02 eV of its bottom at the zone-boundary point k = (0, 0, 0.5) too.", "Electrons, whose edge lies at Γ: 76 mₑ at 4° from a, 630 at 17° from [1−1−1] and 1400 at 12° from [01−1], with a harmonic mean of 190. Their band comes within 0.02 eV of that edge at the zone-boundary point k = (0, 0, 0.5), where the gap counts as direct. Their density-of-states mass, with all bands and valleys, is 18.2 mₑ. At the edge's own wavevector, the next band lies 1.35 eV higher. Among the states within 0.1 eV of the edge, that vertical distance falls to about 1.30 eV.", "The valence band comes within 0.02 eV of its top at the zone-boundary point k = (0, 0, 0.5) too.", "Holes, whose edge lies at the zone-boundary point k = (0, 0.5, −0.5): 250 mₑ at 2° from c, 530 at 15° from a and 1900 at 11° from the normal to the ac plane, with a harmonic mean of 470. Their band comes within 0.02 eV of that edge at the zone-boundary point k = (0, 0, 0.5), where the gap counts as direct. Their density-of-states mass, with all bands and valleys, is 19.7 mₑ. At the edge's own wavevector, the next band lies 0.31 eV lower. Among the states within 0.1 eV of the edge, that vertical distance falls to about 0.30 eV.", "HSE06 puts the valence top at zone-boundary point k = (0.5, 0.5, 0.5), so the holes' masses may differ from these.", "The gap of these bands, 2.30 eV, is well under HSE06's with spin–orbit coupling, 4.65, so their edges may be other states than the real ones, or have other shapes."], "on_the_method": {"known_error": "We have no test on crystals of molecules or on bands as narrow as its electrons' and holes', whose masses depend strongly on the functional, and whose real carriers often hop as small polarons."}}, "run_times": {"this_property": ["r²SCAN+rVV10 single point with band energies, 4 runs (79 atoms, 18 k-points): from 13 s (bands at 46 k-points) to 1.9 min (bands at 320 k-points) on 16 vCPUs, summing to 3.7 min.", "BoltzTraP2, band interpolation and Boltzmann transport (79 atoms, 4 bands, 46 irreducible k-points): 3 s on 4 vCPUs (AMD EPYC).", "Together these used 59 vCPU-minutes."]}}